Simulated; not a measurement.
{"formula": "Mg2Zn3Si", "space_group": "R-3m", "property": "relaxed structure and formation energy", "method": {"name": "r²SCAN", "program": "dft", "known_error": "On alloys and other crystals with few anions or none in our tests, it missed measured formation enthalpies by 0.05 eV per atom and volumes by 1.5% on average. Its competing phases and elements may have used any of our builds. Put on one zero, their energies agreed within 0.13 meV per atom in nine of ten, but about one magnetic run in fifty ended in another state."}, "notes": ["A learned potential took the relaxation's first steps, and DFT finished it. No distortion of lower symmetry was looked for, except any that an order of spins or orbitals brings, so the crystal may be unstable against one.", "The hull is built from a list of measured and predicted phases of these elements, in the same method. Most of those were relaxed by a learned potential and then loosely by DFT, which in a few left the potential's cell as it was.", "The states at the Fermi level are averaged over about 0.1 eV.", "The formation energy is relative to hcp Mg, hcp Zn and diamond Si.", "Our list of phases has no other structure of this formula, so none was compared."], "structure": {"cell": {"a": 5.109, "c": 12.987}, "sites": [["Mg", "6c", 0, 0, 0.3779], ["Zn", "9d", 0.5, 0, 0.5], ["Si", "3a", 0, 0, 0]], "relaxed_in": "r²SCAN", "before_relaxation": {"source": "a calculated one from the Alexandria database", "space_group": "R-3m", "cell": {"a": 5.227, "c": 12.902}, "sites": [["Mg", "6c", 0, 0, 0.3774], ["Zn", "9d", 0.5, 0, 0.5], ["Si", "3a", 0, 0, 0]]}}, "values": {"formation_energy_eV_per_atom": -0.013, "energy_above_hull_meV_per_atom": 136, "cohesive_energy_eV_per_atom": 2.1, "band_gap_eV": 0.0, "states_at_fermi_level_per_eV_per_atom": 0.28, "unenhanced_sommerfeld_coefficient_mJ_per_K2_per_mol_of_atoms": 0.67, "density_g_per_cm3": 4.63, "volume_Å3_per_atom": 16.31, "magnetic_order": "none", "dimensions_of_bonding": 3, "is_polar": false, "nearest_neighbours_Å": {"Zn–Zn": 2.55, "Zn–Si": 2.62, "Mg–Si": 3.01}, "neighbours": {"Mg": "3 Si at 3.01 Å, 9 Zn (6 at 3.01 and 3 at 3.11 Å) and 4 Mg at 3.17 Å", "Zn": "4 Zn at 2.55 Å, 2 Si at 2.62 Å and 6 Mg (4 at 3.01 and 2 at 3.11 Å) [icosahedron]", "Si": "6 Zn at 2.62 Å and 6 Mg at 3.01 Å [icosahedron]"}, "lowest_mixture_of_other_formulas": [{"formula": "MgZn2", "space_group": "P6_3/mmc", "share_of_atoms": 0.75, "formation_energy_eV_per_atom": -0.165, "structure_is_from": "the Materials Project"}, {"formula": "Mg2Si", "space_group": "Fm-3m", "share_of_atoms": 0.125, "formation_energy_eV_per_atom": -0.204, "structure_is_from": "the Materials Project"}, {"formula": "Si", "share_of_atoms": 0.125}], "energy_above_that_mixture_meV_per_atom": 136}, "notes_on_the_results": {"notes": ["No lower state came from starting with parallel spins."]}, "run_times": {"relaxation_and_ground_state": ["The learned potential PET-MAD, first guess at the structure, which DFT may not use (6 atoms): 8 s on 4 vCPUs (AMD EPYC).", "r²SCAN single point, 5 runs (6 atoms): from 6 s (7×7×7 k-mesh, light settings) to 15 s (1,024 k-points) on 4 vCPUs (Intel Xeon), summing to 53 s.", "r²SCAN relaxation (6 atoms, 432 k-points, 5 steps): 17 s on 4 vCPUs (Intel Xeon).", "r²SCAN single point with band energies (6 atoms, 448 k-points, bands at 247 k-points): 19 s on 4 vCPUs (Intel Xeon).", "Together these used 6.5 vCPU-minutes."]}}